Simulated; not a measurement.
{"formula": "Li4SrP2", "space_group": "R-3m", "property": "point defect", "of": {"defect": "Sr vacancy"}, "method": {"name": "HSE06 supercell at one k-point, with the atoms held where r²SCAN left them after a search in PBEsol, and corrected for its size", "program": "VASP 6.6.1, with our DFT code for the band gap and the permittivities, and pydefect 0.10.1 for the correction"}, "notes": ["Charges from +4 to −2 were calculated, in a supercell of 49 atoms whose images lie 10.2 Å apart. There, at one mean-value k-point, away from Γ, VASP relaxed 21 defect structures with PBEsol, and then, with r²SCAN, the best at each charge that the defect held. A relaxation stops, often at its first step in the second functional, once it is predicted to gain under 4 meV more in the first or 8 meV in the second, and that gain is counted. One that runs out of steps may have up to 50 meV left. The size correction (after Kumagai and Oba) uses a static permittivity of 13.2 to 17.6 by axis.", "The remaining notes are on the crystal's structure and ground state.", "The gap in r²SCAN is typically 20 to 30% too narrow, by our tests."], "caution": "Some of these results are doubtful; see the notes after them.", "values": {"host_band_gap_eV": 1.65, "stable_charges": [2, 0, -2], "transition_levels": [{"charges": "+2/0", "above_valence_band_eV": 0.27, "below_conduction_band_eV": 1.39}, {"charges": "0/-2", "above_valence_band_eV": 0.35, "below_conduction_band_eV": 1.3}]}, "structure": {"cell": {"a": 4.284, "c": 23.526}, "sites": [["Li", "6c", 0, 0, 0.1377], ["Li", "6c", 0, 0, 0.4298], ["Sr", "3a", 0, 0, 0], ["P", "6c", 0, 0, 0.2458]], "relaxed_in": "r²SCAN", "starting_structure": "a calculated one from the Materials Project"}, "ground_state": {"method": "r²SCAN", "program": "our DFT code", "energy_above_hull_meV_per_atom": 0, "magnetic_order": "none"}, "notes_on_the_results": {"notes": ["VASP then ran HSE06 on five of the defect's structures and on the perfect cell, with the atoms held. Those are the states that were stable in r²SCAN or might become so, and the hybrid hasn't tested any other charge. The valence-band top is the perfect cell's highest level, moved by r²SCAN's step from its k-point to the true top, and the gap of 1.7 eV is HSE06's by our DFT code.", "A hybrid can put a charge's structures and spins in another order than r²SCAN does, and tends to favour bonds between anions. So any other one that r²SCAN had relaxed was to be repeated too, if by r²SCAN's differences of energy it would come within 0.2 eV of being stable in HSE06, within 0.5 eV at a charge that HSE06 hadn't yet run, or within 0.8 eV where it has more such bonds than r²SCAN's choice. That added one run, at a charge of +1, but that changes none of the stable states.", "As the Fermi level rises through the gap, the defect's charge goes from +2 to 0, then −2. (+2/0) lies 0.27 eV above the valence-band top and 1.39 eV below the conduction-band bottom. It takes more than one electron at once (negative U), and there the charge +1 lies 0.18 eV higher. (0/−2) lies 0.35 eV above the valence-band top and 1.30 eV below the conduction-band bottom. It takes more than one electron at once (negative U), and there the charge −1 lies 0.17 eV higher by a hydrogen-like estimate.", "At a charge of −2, its 6 nearest P (at first 3.22 Å away) move about 0.1 Å outwards, and its 8 nearest Li (at first 3.24 to 3.36 Å away) move by up to 0.4 Å inwards. At a charge of 0, one P atom nearby moves 3.2 Å, into the empty site, and then has 1 P at 2.24 Å and 5 Li at 2.45 to 2.59 Å. At a charge of +2, one P atom nearby moves 2.8 Å, into the empty site, and then has 2 P at 2.29 Å and 3 Li at 2.39 to 2.71 Å.", "Where this defect's charge is +3 or +2, an atom has left its site, or a carrier lies some way off, so the defect has no clear centre. The size correction's point charge is then put at whichever of several places, among the defect's parts, makes the correction largest. One point charge describes so extended a defect only roughly, so those energies and their levels are less sure.", "At a charge of +4 and 0 at least one starting structure didn't settle, or rearranged the whole cell, and is left out. At a charge of 0 or above, the vacancy's holes can bond the anions around it in many ways. So further starting structures brought those anions together, or moved one towards the empty site. The most promising new structures, if any, were also relaxed in r²SCAN, and count where it finds them clearly lower. A still lower one isn't ruled out. That near the valence-band top, and at so high a charge, (+2/0) may not lie in the gap at all, given the error of the correction for the cell's size.", "At a charge of 0 and +2 it has in effect become P on Sr's site beside a vacancy of P. No barrier to that change was calculated, so a plain vacancy may persist, with other levels. Only the nearest neighbours are listed, so longer bonds may be left out."], "on_the_method": {"known_error": "This sort of defect wasn't checked systematically, but donors' levels deeper than 0.1 eV were 0.3 eV from measured ones on average, and anion vacancies' 0.5 eV."}}, "run_times": {"this_property": ["Our DFT code, r²SCAN single point (7 atoms, 81 k-points): 5 s on 4 vCPUs (AMD EPYC).", "Our DFT code, HSE06 single point with band energies (7 atoms, 196 k-points, bands at 1 k-point): 28 s on 16 vCPUs (Intel Xeon).", "Our DFT code, r²SCAN single point with band energies (7 atoms, 196 k-points, bands at 4 k-points): 3 s on 4 vCPUs (AMD EPYC).", "Our DFT code, r²SCAN DFPT Γ-point phonons, permittivity and Born charges with their ground state (7 atoms, 196 k-points, further k-points of its own for the field's response): 18 s on 16 vCPUs (AMD EPYC).", "pydefect, finite-size charge corrections, 28 runs: 2 to 3 s each on 4 vCPUs, summing to 67 s.", "Its runs, timed or not, include those on the perfect crystal, and the semilocal search for the defect's structures."]}}